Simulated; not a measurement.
{"stack_from_the_bottom_up": "W(110) | RuAl(110)", "subject": "The electrical resistance and the adhesion of a clean, sharp join of two conductors, as at the floor of a via in a chip's wiring.", "series": ["Sharp joins with W(110) (what changes is the other conductor, and with it the match of the lattices)", "Sharp joins with RuAl(110) (what changes is the other conductor, and with it the match of the lattices)"], "method": {"structure": "Plane-wave PAW r²SCAN in our DFT code, at 0 K, with a smooth cutoff centred on 450 eV and no spin–orbit coupling. The slab has 115 atoms and 77 Å², with vacuum beyond it and a dipole correction. Its crystals share one plane lattice, at which each bulk was relaxed along the normal. Each lead's outer planes keep that bulk's spacing, and the upper ones move as one block. The rest was relaxed with 10 k-points in the plane and 0.2 eV of Gaussian smearing, without spin.", "search": "The learned potentials PET-MAD-XS and PET-MAD proposed forms, in 360 relaxations and short anneals. Those varied each crystal's translation and twin, and the number of each lead's atoms at its face (by whole formula units), which come from or go to its bulk. 2 of 2 independent searches ended within 0.01 J/m² of PET-MAD's lowest. r²SCAN relaxed 3 forms, and the lowest that kept both leads' crystals whole is given. The faces, their terminations and orientation, and the repeat were chosen, and not searched. The interfaces were kept sharp, so mixing and reaction weren't tried.", "resistance": "Landauer transmission at zero bias between two semi-infinite perfect crystals, from plane-wave PAW DFT in our DFT code, in r²SCAN, PBEsol, LAK (the meta-GGA of Lebeda, Aschebrock and Kümmel) and PBEsol+SOC (with spin–orbit coupling), all on one structure. The junction's potential comes from a slab of 230 atoms, with about 15 Å or more of each crystal, k-points that span 38 Å or more, a Gaussian smearing of 0.1 eV and no search for lower electronic states. Each crystal's potential comes from a bulk run of its own. The plane waves fade out smoothly around 450 eV in r²SCAN, 360 eV in PBEsol, 570 eV in LAK and 360 eV in PBEsol+SOC. The conductance per area, G, is averaged over the electrons' energies at 300 K, with the atoms at rest, and is summed over 74 inequivalent k-points in r²SCAN, on a fixed mesh of 18×8. With G₁ and G₂ the perfect crystals' ballistic conductances, the specific resistance is 1/G − (1/G₁ + 1/G₂)/2, a formula that takes the arriving electrons' directions to be randomised. 1 fΩ m² is 10⁻¹⁵ Ω m².", "adhesion": "The work of adhesion parts two materials. A bare lead is left with a perfect, pure face, for which any atoms come from or go to its bulk. Each half keeps the stack's plane lattice, and was shaken and relaxed by r²SCAN, with no search for reconstructions. The energies are single points with 22 k-points and 0.15 eV of smearing, extrapolated to none, each with a search for lower electronic states, which tries other magnetic orders in r²SCAN only. PBEsol and RPBE use r²SCAN's structures, scaled evenly to their own mean volume of the two leads."}, "checks_and_errors": {"resistance": "This method missed its lab check. On sharp joins of 27 pairs of elemental metals, the main method differed from the resistances measured in cold, mostly sputtered multilayers by a factor of 1.8 on average, with 16 too high, and several off by over threefold. A magnet counted by a quarter of the sum of its two spins' resistances. Without the 4 pairs that mix most in those samples the mean factor was 1.6. Where two pairs' measurements differ by over 75%, it ordered them rightly 83% of the time. Through a layer of h-BN it was many orders of magnitude under the one measurement, whose transferred sheet may not have been in clean contact. We found no usable measurement for a conducting liner, a residue or a compound's join. As a second code, SIESTA with TBtrans repeated 88 of our smaller junctions in PBEsol, on the same structures and by the same formula. Of those, 53 had a liner or residue, and 81 were drawn at random. It gave no result on 2 more. It hadn't finished 2 more. Our DFT code's whole resistance differed from SIESTA's by a median 1.9%, and by at most 17%.", "adhesion": "Works of adhesion missed our lab check, on 12 similar pairs, nearly all with Cu. Clean cells at 0 K differed from the measurements, most of which were made hot, by 99% of their size on average (10 too high).", "our_tests_of_these_stacks": "In 12 stacks, longer leads with refined k-points moved the resistance by under 4%, but by 9% through graphene. In eight, denser k-points moved the work by under 1%. Relaxing 4 Å more of each lead moved the work by up to 3%, and the resistance by up to 4% in six joins and by 5, 9 and 21% through three crystalline films. In 12 joins drawn at random, a search of twice the effort from another seed found a form over 0.01 J/m² lower once, by 0.02 J/m². Another orientation can change both values far more. ", "limits": "A real join is often rough, mixed or contaminated. A small repeat has no widely spaced misfit dislocations, and fixes the crystals' orientation and strain."}, "layers_in_r²SCAN": {"lower W": {"crystal": "bcc", "surface_cells": 11, "principal_strains_in_the_plane_percent": [-0.8, -0.8], "strain_along_the_normal_percent": 0.7}, "upper RuAl": {"crystal": "CsCl type", "surface_cells": 6, "principal_strains_in_the_plane_percent": [0.9, 0.9], "strain_along_the_normal_percent": -0.6, "least_angle_between_its_closest_rows_and_those_of_the_crystal_below_deg": 9}, "atoms_added_to_the_lower_and_the_upper_lead's_perfect_face": [0, 0]}, "resistance": {"by_method": {"r²SCAN": {"specific_resistance_fOhm_m2": 1.51, "conductance_per_fOhm_m2": 0.4008, "perfect_crystal's_ballistic_conductance_per_fOhm_m2": {"lower W": 0.814, "upper RuAl": 1.35}, "percent_of_channels_reflected": {"lower W": 50.8, "upper RuAl": 70.4}, "percent_that_must_reflect_for_want_of_a_channel_at_the_same_wavevector_of_this_cell": {"lower W": 0.0, "upper RuAl": 40.0}, "change_in_the_resistance_on_every_other_k_point_percent": 0.6}, "PBEsol": {"specific_resistance_fOhm_m2": 1.44, "conductance_per_fOhm_m2": 0.4235, "perfect_crystal's_ballistic_conductance_per_fOhm_m2": {"lower W": 0.898, "upper RuAl": 1.36}, "percent_of_channels_reflected": {"lower W": 52.9, "upper RuAl": 68.9}, "percent_that_must_reflect_for_want_of_a_channel_at_the_same_wavevector_of_this_cell": {"lower W": 0.0, "upper RuAl": 34.0}, "change_in_the_resistance_on_every_other_k_point_percent": -0.7}, "LAK": {"specific_resistance_fOhm_m2": 1.7, "conductance_per_fOhm_m2": 0.3602, "perfect_crystal's_ballistic_conductance_per_fOhm_m2": {"lower W": 0.711, "upper RuAl": 1.35}, "percent_of_channels_reflected": {"lower W": 49.3, "upper RuAl": 73.3}, "percent_that_must_reflect_for_want_of_a_channel_at_the_same_wavevector_of_this_cell": {"lower W": 0.0, "upper RuAl": 47.0}, "change_in_the_resistance_on_every_other_k_point_percent": -0.5}, "PBEsol+SOC": {"specific_resistance_fOhm_m2": 1.59, "conductance_per_fOhm_m2": 0.3804, "perfect_crystal's_ballistic_conductance_per_fOhm_m2": {"lower W": 0.764, "upper RuAl": 1.32}, "percent_of_channels_reflected": {"lower W": 50.2, "upper RuAl": 71.2}, "percent_that_must_reflect_for_want_of_a_channel_at_the_same_wavevector_of_this_cell": {"lower W": 0.0, "upper RuAl": 42.0}, "change_in_the_resistance_on_every_other_k_point_percent": 1.0}}, "range_across_methods_as_percent_of_their_mean": 17.0, "what_it_adds_to_a_via_of_10_by_10_nm_in_r²SCAN_ohm": 15.1, "specific_resistance_if_the_join_scattered_every_electron_at_random_from_r²SCAN's_leads_fOhm_m2": 0.984}, "adhesion": {"lower W | upper RuAl": {"work_of_adhesion_J_m2": {"r²SCAN": 4.83, "PBEsol": 5.01, "RPBE": 4.14}, "work_functions_of_the_parted_faces_in_r²SCAN_eV": {"lower half": 4.9, "upper half": 4.76}}}, "other_low_forms": [{"r²SCAN_energy_over_the_given_form_J_m2": 0.009, "r²SCAN_specific_resistance_fOhm_m2": 1.74}], "with_copper_for_comparison": {"Cu(111) | W(110)": {"specific_resistance_fOhm_m2": {"r²SCAN": 3.02, "PBEsol": 2.52, "LAK": 4.1, "PBEsol+SOC": 2.96}, "work_of_adhesion_J_m2": {"r²SCAN": 3.84, "PBEsol": 4.06, "RPBE": 3.1}}, "Cu(111) | RuAl(110)": {"specific_resistance_fOhm_m2": {"r²SCAN": 1.05, "PBEsol": 1.0, "LDA": 0.997}, "work_of_adhesion_J_m2": {"r²SCAN": 3.15, "PBEsol": 3.33, "RPBE": 2.43}, "notes": ["r²SCAN's resistance is with spin, and with moments of up to 0.3 μB at or near the join. Without spin the same structure has 1.02 fΩ m² (4% less). PBEsol and LDA lost those moments, which may be an artefact of r²SCAN, so the value without spin is the one to compare across methods."]}}, "bonds_and_charges_in_r²SCAN": {"lower W | upper RuAl": {"spacing_of_the_two_first_layers_A": 2.31, "their_ranges_of_heights_A": [0.13, 0.27], "pairs_of_the_two_materials": {"W-Al": {"shortest_A": 2.64, "within_3.19_A": {"per_nm2": 20.8, "mean_A": 2.91}}, "W-Ru": {"shortest_A": 2.46, "within_3.48_A": {"per_nm2": 26.0, "mean_A": 2.86}}}, "atoms_at_the_interface": {"lower W": {"W": {"atoms": 11, "mean_bader_charge_e": -0.02, "mean_hirshfeld_moment_muB": 0.0}}, "upper RuAl": {"Ru": {"atoms": 6, "mean_bader_charge_e": -1.7, "mean_hirshfeld_moment_muB": 0.0}, "Al": {"atoms": 6, "mean_bader_charge_e": 1.97, "mean_hirshfeld_moment_muB": 0.0}}}}, "the leads' deeper relaxed planes": {"lower W": {"W": {"atoms": 22, "mean_bader_charge_e": 0.02, "mean_hirshfeld_moment_muB": 0.0}}, "upper RuAl": {"Ru": {"atoms": 12, "mean_bader_charge_e": -2.23, "mean_hirshfeld_moment_muB": 0.01}, "Al": {"atoms": 12, "mean_bader_charge_e": 2.08, "mean_hirshfeld_moment_muB": 0.0}}}, "net_bader_charge_e_per_nm2": {"lower W": 0.0, "upper RuAl": 0.0}}, "notes": ["r²SCAN found moments of up to 0.4 μB in the stack and 0.5 μB in the upper half, counting the slab's far faces. The other methods' single points lost them, so those moments may be an artefact of r²SCAN."], "structure": {"about": "The relaxed slab. Its first 22 atoms and its next 24 are perfect crystal, which the lower and the upper lead continue.", "cell_A": [[5.211, 0.0, 0.0], [0.0, 14.7388, 0.0], [0.0, 0.0, 33.0]], "atoms_A": [["W", 0.474, 2.68, 8.756], ["W", 0.947, 5.36, 8.756], ["W", 1.421, 8.039, 8.756], ["W", 1.895, 10.719, 8.756], ["W", 2.369, 13.399, 8.756], ["W", 2.842, 1.34, 8.756], ["W", 3.316, 4.02, 8.756], ["W", 3.79, 6.699, 8.756], ["W", 4.264, 9.379, 8.756], ["W", 4.737, 12.059, 8.756], ["W", 0.0, 0.0, 8.756], ["W", 1.895, 3.35, 6.5], ["W", 2.369, 6.03, 6.5], ["W", 2.842, 8.709, 6.5], ["W", 3.316, 11.389, 6.5], ["W", 3.79, 14.069, 6.5], ["W", 4.264, 2.01, 6.5], ["W", 4.737, 4.69, 6.5], ["W", 0.0, 7.369, 6.5], ["W", 0.474, 10.049, 6.5], ["W", 0.947, 12.729, 6.5], ["W", 1.421, 0.67, 6.5], ["Ru", 0.394, 14.518, 24.149], ["Ru", 2.131, 12.062, 24.149], ["Ru", 3.868, 9.605, 24.149], ["Ru", 0.394, 7.149, 24.149], ["Ru", 2.131, 4.692, 24.149], ["Ru", 3.868, 2.236, 24.149], ["Al", 3.0, 14.518, 24.149], ["Al", 4.737, 12.062, 24.149], ["Al", 1.263, 9.605, 24.149], ["Al", 3.0, 7.149, 24.149], ["Al", 4.737, 4.692, 24.149], ["Al", 1.263, 2.236, 24.149], ["Ru", 3.868, 13.29, 26.246], ["Ru", 0.394, 10.833, 26.246], ["Ru", 2.131, 8.377, 26.246], ["Ru", 3.868, 5.92, 26.246], ["Ru", 0.394, 3.464, 26.246], ["Ru", 2.131, 1.007, 26.246], ["Al", 1.263, 13.29, 26.246], ["Al", 3.0, 10.833, 26.246], ["Al", 4.737, 8.377, 26.246], ["Al", 1.263, 5.92, 26.246], ["Al", 3.0, 3.464, 26.246], ["Al", 4.737, 1.007, 26.246], ["W", 1.271, 0.627, 15.517], ["W", 1.841, 3.358, 15.497], ["W", 2.422, 6.022, 15.498], ["W", 2.993, 8.754, 15.517], ["W", 3.398, 11.424, 15.461], ["W", 3.708, 14.123, 15.596], ["W", 4.165, 2.042, 15.531], ["W", 4.737, 4.69, 15.584], ["W", 0.099, 7.339, 15.531], ["W", 0.556, 9.996, 15.596], ["W", 0.866, 12.696, 15.461], ["W", 2.808, 1.337, 13.277], ["W", 3.308, 4.015, 13.261], ["W", 3.814, 6.693, 13.281], ["W", 4.306, 9.368, 13.25], ["W", 4.738, 12.059, 13.274], ["W", 5.17, 0.012, 13.251], ["W", 0.45, 2.687, 13.281], ["W", 0.957, 5.365, 13.261], ["W", 1.457, 8.042, 13.277], ["W", 1.917, 10.712, 13.258], ["W", 2.348, 13.405, 13.258], ["W", 4.252, 2.013, 11.008], ["W", 4.737, 4.69, 11.022], ["W", 0.012, 7.367, 11.009], ["W", 0.481, 10.052, 11.022], ["W", 0.946, 12.731, 11.009], ["W", 1.409, 0.675, 11.016], ["W", 1.888, 3.349, 11.016], ["W", 2.376, 6.031, 11.016], ["W", 2.854, 8.706, 11.016], ["W", 3.318, 11.388, 11.009], ["W", 3.782, 14.068, 11.022], ["Ru", 0.439, 3.405, 17.738], ["Ru", 2.367, 1.088, 17.673], ["Ru", 4.03, 13.175, 17.841], ["Ru", 0.233, 10.947, 17.841], ["Ru", 1.897, 8.297, 17.674], ["Ru", 3.824, 5.98, 17.737], ["Al", 3.097, 3.532, 17.912], ["Al", 4.903, 0.931, 17.941], ["Al", 1.465, 13.395, 17.939], ["Al", 2.798, 10.731, 17.941], ["Al", 4.571, 8.453, 17.94], ["Al", 1.165, 5.854, 17.913], ["Ru", 3.929, 2.238, 19.952], ["Ru", 0.472, 14.522, 19.962], ["Ru", 2.13, 12.062, 19.955], ["Ru", 3.789, 9.599, 19.962], ["Ru", 0.332, 7.146, 19.953], ["Ru", 2.131, 4.692, 19.925], ["Al", 1.328, 2.231, 19.955], ["Al", 3.077, 14.517, 19.954], ["Al", 4.733, 12.059, 20.092], ["Al", 1.184, 9.606, 19.954], ["Al", 2.933, 7.152, 19.954], ["Al", 4.736, 4.692, 19.948], ["Ru", 2.163, 1.012, 22.056], ["Ru", 3.875, 13.31, 22.08], ["Ru", 0.388, 10.813, 22.08], ["Ru", 2.1, 8.373, 22.056], ["Ru", 3.856, 5.915, 22.057], ["Ru", 0.407, 3.47, 22.057], ["Al", 4.77, 1.016, 22.063], ["Al", 1.276, 13.283, 22.074], ["Al", 2.987, 10.841, 22.073], ["Al", 4.705, 8.369, 22.064], ["Al", 1.255, 5.918, 22.053], ["Al", 3.009, 3.467, 22.053]]}, "run_times": ["r²SCAN relaxation of a bulk crystal, in our DFT code (1 atoms): 5 s on 8 vCPUs (AMD EPYC).", "r²SCAN relaxation of a bulk crystal, in our DFT code (2 atoms): 8 s on 16 vCPUs (AMD EPYC).", "r²SCAN relaxation of the bulk crystals on their common plane lattice, in our DFT code (2 atoms): 30 s on 16 vCPUs (AMD EPYC).", "search for the stack's forms with the learned potentials PET-MAD-XS and PET-MAD, 2 runs (115 atoms): 573 to 729 s each on 16 vCPUs (AMD EPYC).", "r²SCAN relaxation of the stack, in our DFT code, 3 runs (115 atoms): 13 to 24 s each on one H200.", "r²SCAN single point, in our DFT code, 4 runs (55 to 115 atoms): 34 to 74 s each on one H200.", "r²SCAN single point, in our DFT code (115 atoms): 79 s on one H100.", "r²SCAN relaxation of one of the parted halves, in our DFT code, 3 runs (55 to 60 atoms): 11 s each on one H200.", "PBEsol relaxation of a bulk crystal, in our DFT code (1 atoms): 4 s on 8 vCPUs (AMD EPYC).", "PBEsol relaxation of a bulk crystal, in our DFT code (2 atoms): 9 s on 16 vCPUs (AMD EPYC).", "PBEsol single point, in our DFT code, 3 runs (55 to 115 atoms): 15 to 28 s each on one H200.", "RPBE relaxation of a bulk crystal, in our DFT code (1 atoms): 5 s on 8 vCPUs (AMD EPYC).", "RPBE relaxation of a bulk crystal, in our DFT code (2 atoms): 11 s on 16 vCPUs (AMD EPYC).", "RPBE single point, in our DFT code, 3 runs (55 to 115 atoms): 11 to 23 s each on one H200.", "r²SCAN transmission in our DFT code, 2 runs (230 atoms): 103 to 106 s each on one H200.", "PBEsol transmission in our DFT code (230 atoms): 90 s on one H200.", "LAK transmission in our DFT code (230 atoms): 141 s on one H200.", "PBEsol+SOC transmission in our DFT code (230 atoms): 468 s on one H200."]}